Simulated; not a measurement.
{"formula": "Ba6PtAu2", "space_group": "P2_1/c", "property": "plasma frequency and Fermi velocity", "method": {"name": "r²SCAN", "program": "The DFT code and BoltzTraP2 26.3.1", "known_error": "In our tests on 28 metals, its plasma frequencies missed the measured ones by 13% in the median and were mostly too high, most of all in the magnets Fe and FeSn, at 1.7 and 2.6 times the measured."}, "notes": ["BoltzTraP2 interpolated the bands from 4216 irreducible k-points. The sums over the Fermi surface are at 300 K, without spin–orbit coupling. The plasma frequency is Drude's, unscreened. All electrons are taken to have one mean free path λ, which isn't calculated. Correlations that make electrons heavier are left out."], "values": {"plasma_frequency_eV": 1.53, "rms_fermi_velocity_1e5_m_per_s": 2.3, "resistivity_times_mean_free_path_1e-16_ohm_m2": 52.1, "lowest_plasma_frequency_eV": 1.37, "highest_plasma_frequency_eV": 1.64, "resistivity_times_mean_free_path_along_best_axis_1e-16_ohm_m2": 46.6, "resistivity_times_mean_free_path_along_worst_axis_1e-16_ohm_m2": 63.9}, "structure": {"cell": {"a": 7.922, "b": 8.458, "c": 13.659, "beta": 119.27}, "sites": [["Ba", "4e", 0.0682, 0.0648, 0.2369], ["Ba", "4e", 0.2603, 0.6908, 0.0885], ["Ba", "4e", 0.376, 0.1805, 0.062], ["Pt", "2a", 0, 0, 0], ["Au", "4e", 0.3294, 0.1075, 0.7806]], "relaxed_in": "r²SCAN", "starting_structure": "a calculated one from the Open Quantum Materials Database"}, "ground_state": {"method": "r²SCAN", "program": "dft", "energy_above_hull_meV_per_atom": 8, "magnetic_order": "none"}, "notes_on_the_results": {"notes": ["The plasma frequency is 1.64 eV along b, 1.55 at 7° from the normal to the ab plane and 1.37 at 7° from a, with a root mean square of 1.53. On their own k-mesh, these sums have 0.75 states per eV and atom at the Fermi level.", "The resistivity times λ is 46.6 × 10⁻¹⁶ Ω m² along b, 48.8 at 5° from the normal to the ab plane and 63.9 at 5° from a, with a harmonic mean of 52.1."]}, "run_times": {"this_property": ["r²SCAN single point with band energies, 17 runs (18 atoms, 60 k-points): from 29 s (bands at 32 k-points) to 3.4 min (bands at 702 k-points) on 16 vCPUs (AMD EPYC), summing to 32 min.", "BoltzTraP2, band interpolation and Boltzmann transport, 5 runs (18 atoms, 10 bands): from 3 s (90 irreducible k-points) to 11 s (1,502 irreducible k-points) on 4 vCPUs (AMD EPYC), summing to 25 s.", "BoltzTraP2, band interpolation and Boltzmann transport (18 atoms, 10 bands, 4,216 irreducible k-points): 64 s on 32 vCPUs (AMD EPYC).", "Together these used 9.2 vCPU-hours."]}}